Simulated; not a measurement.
{"formula": "Ac(NO3)(OH)2", "space_group": "P2_1", "property": "refractive index and optical absorption", "method": {"name": "r²SCAN+rVV10 by independent particles, moved to HSE06's gap, without excitons, local fields, phonons or spin–orbit coupling", "program": "dft", "known_error": "In our tests on 54 crystals with direct gaps over 1.2 eV, it missed the refractive index measured below the gap by 3% on average, while Abbe numbers were about a quarter too high, and absorption near the edge was often only half the measured."}, "notes": ["Local fields would lower the index and the absorption most for light polarised perpendicular to its layers. In our tests on four layered semiconductors, that index less the one within the layers was 0.2 to 0.6 too high, so a large birefringence may be half the real one, and a small one many times too small or of the wrong sign.", "The nitrate ion also absorbs light near 4.1 eV, by an excitation within the ion, which a band gap leaves out (in water at 303 nm: Holliman et al., 2017, Sci. Rep. 7, 11105).", "Coordinates of k are in the reciprocal axes of the conventional cell.", "The remaining notes are on the crystal's structure and ground state.", "The gap in r²SCAN+rVV10 is typically 20 to 30% too narrow, by our tests."], "caution": "Some of these results are doubtful; see the notes after them.", "values": {"refractive_index_at_long_wavelengths": 1.74, "electronic_permittivity": 3.02, "refractive_index_at_589_nm": 1.76, "refractive_index_at_589_nm_by_polarisation": {"nearly perpendicular to the bc plane": 1.68, "along b": 1.77, "at 6° from c": 1.83}, "birefringence_at_long_wavelengths": 0.14, "birefringence_at_589_nm": 0.15, "abbe_number": 47, "onset_of_direct_absorption_at_1_per_μm_eV": 5.29, "onset_above_band_gap_eV": 0.14, "onset_of_direct_absorption_at_10_per_μm_eV": 5.94, "direct_absorption_at_589_nm_per_μm": 0, "efficiency_of_an_ideal_solar_cell_0.5_μm_thick_by_direct_absorption_percent": 0.0}, "structure": {"cell": {"a": 6.366, "b": 4.165, "c": 7.88, "beta": 104.79}, "sites": [["Ac", "2a", 0.2094, 0, 0.3836], ["N", "2a", 0.2698, 0.411, 0.0426], ["H", "2a", 0.149, -0.002, 0.7658], ["H", "2a", 0.3488, 0.4828, 0.6819], ["O", "2a", 0.0493, 0.9997, 0.6502], ["O", "2a", 0.1586, 0.1585, 0.0304], ["O", "2a", 0.2936, 0.5502, 0.9109], ["O", "2a", 0.3562, 0.5186, 0.1947], ["O", "2a", 0.3803, 0.4956, 0.5683]], "relaxed_in": "r²SCAN+rVV10", "starting_structure": "a guess, made by putting other elements into another crystal's structure, and relaxing or resizing it with learned potentials"}, "ground_state": {"method": "r²SCAN+rVV10", "program": "dft", "energy_above_hull_meV_per_atom": 0, "magnetic_order": "none"}, "notes_on_the_results": {"notes": ["Every transition is moved up by 1.35 eV, which makes the least direct gap 5.20 eV, as in HSE06. The band gap in HSE06 is 5.15 eV, and without phonons nothing is absorbed between the two.", "The transition across r²SCAN+rVV10's least direct gap, at a point near k = (0.5, 0.37, −0.02), is weak: its Kane energy 2|p|²/m is 0.01 eV, as a mean over polarisations. The first transition at that point whose mean Kane energy is 1 eV or more lies 1.59 eV higher.", "Some polarisation reaches 1 per μm at 5.27 eV, and at 5.37 eV all of them do, a spread of 0.10 eV. The first polarisation lies along b and the last at 5° from a, 90° apart.", "Up to 12 eV, the mean ε₂, smoothed by 0.1 eV, has peaks of 3.5 at 6.7 eV, 3.3 at 7.2 eV and 3.3 at 11.3 eV.", "Spin–orbit coupling, which is left out, narrows the least direct gap by 0.09 eV, and may move the onsets by as much.", "The onsets share the error of HSE06's gap. In our tests on crystals other than halides to which it gave 4 to 6 eV, HSE06 missed 14 measured band gaps by 0.4 eV on average, nearly always too narrow, and 28 edges of absorption by as much, either way."]}, "run_times": {"this_property": ["HSE06 single point with band energies (18 atoms, 45 k-points, bands at 12 k-points): 65 s on 16 vCPUs (Intel Xeon).", "r²SCAN+rVV10 single point with independent-particle optics, 2 runs (18 atoms, 80 k-points): 98 s (1 k-point for the optics, 53 empty bands) and 9.3 min (72 empty bands, k·p interpolation between the k-points) on 4 vCPUs (Intel Xeon).", "Together these used 61 vCPU-minutes."]}}